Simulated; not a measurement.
{"formula": "ZrSi2", "space_group": "Cmcm", "property": "phonon spectrum", "method": {"name": "harmonic phonons by finite displacements in r²SCAN", "program": "Our DFT code for the forces and phonopy 4.13 for the interpolation, with our own scripts for the force constants and sums", "known_error": "In our tests on crystals that r²SCAN makes metals without moments, the entropy at 298 K was typically 2% from the measured one and at worst 13% too low (13 crystals), the highest optical frequency at Γ, without any longitudinal shift, typically 4% and at worst 14% (14), and the zone's boundary wasn't tested."}, "notes": ["The force constants are from frozen waves at 6 distinct wavevectors, on a superlattice that is at least 7 Å across.", "The electrons are smeared by 0.15 eV, which weakens any anomaly that comes from the Fermi surface.", "On a superlattice under 10 Å across the displacements may be off by 5% or more, since it has few of the long waves on which they rest.", "The sums over the modes are given whether or not the crystal survives to each temperature, and leave out anharmonicity, thermal expansion and the electrons' part.", "The k-points can move a metal's low modes far: in our tests a denser mesh raised one by half in one metal, and made a large imaginary one real in another.", "An instability that the Fermi surface causes between the calculated wavevectors could be missed, as could a weak one to a uniform strain.", "The Debye temperature is that of a Debye spectrum with the same mean frequency, and can lie far from the usual one, which rests on the sound waves.", "The dispersion's lines are in the reciprocal axes of the conventional cell, and run from Γ up to the wave that doubles the primitive cell. A point with * is interpolated, which is least sure for the lowest branches, and can make a real mode imaginary. On a superlattice under 10 Å across, a low mode with * can be off by half or more, as one was in our test of HfVGe.", "Wavevectors q are in the reciprocal axes of the conventional cell. After ≡ comes the shortest equivalent one."], "structure": {"cell": {"a": 3.687, "b": 14.87, "c": 3.666}, "sites": [["Zr", "4c", 0, 0.1059, 0.25], ["Si", "4c", 0, 0.4483, 0.25], ["Si", "4c", 0, 0.7497, 0.25]], "relaxed_in": "r²SCAN", "starting_structure": "a measured one from the Crystallography Open Database"}, "values": {"has_imaginary_modes": false, "highest_frequency_cm-1": 455, "optical_frequencies_at_gamma_cm-1": [155, 156, 190, 193, 215, 216, 255, 269, 292, 318, 328, 331, 335, 338, 452], "frequencies_at_zone_boundary_cm-1": {"q = (1, 0, 0) ≡ (0, 1, 0)": [99, 99, 99, 103, 124, 140, 199, 201, 249, 250, 268, 293, 315, 327, 334, 336, 341, 453], "q = (1/2, 1/2, 0)": [128, 166, 168, 186, 193, 218, 233, 270, 270, 290, 290, 296, 304, 310, 333, 335, 338, 440], "q = (1, 0, 1/2) ≡ (0, 1, 1/2)": [160, 160, 193, 193, 194, 194, 232, 232, 262, 262, 298, 298, 305, 305, 314, 314, 435, 435], "q = (1/2, 1/2, 1/2)": [169, 169, 184, 184, 191, 191, 203, 203, 228, 228, 287, 287, 317, 317, 345, 345, 428, 428], "q = (0, 0, 1/2)": [173, 173, 186, 186, 192, 192, 232, 232, 269, 269, 296, 296, 306, 306, 309, 309, 434, 434]}, "dispersion_cm-1": {"(ζ, 0, 0)": {"ζ = 0": [0, 0, 0, 155, 156, 190, 193, 215, 216, 255, 269, 292, 318, 328, 331, 335, 338, 452], "ζ = 1/4*": [98, 115, 144, 158, 181, 192, 221, 228, 248, 275, 285, 291, 313, 314, 333, 334, 341, 446], "ζ = 1/2*": [128, 159, 177, 187, 193, 216, 234, 269, 271, 290, 291, 296, 307, 307, 332, 336, 338, 440], "ζ = 3/4*": [110, 116, 143, 149, 185, 189, 225, 233, 249, 271, 279, 294, 311, 314, 332, 337, 341, 447], "ζ = 1": [99, 99, 99, 103, 124, 140, 199, 201, 249, 250, 268, 293, 315, 327, 334, 336, 341, 453]}, "(0, ζ, 0)": {"ζ = 0": [0, 0, 0, 155, 156, 190, 193, 215, 216, 255, 269, 292, 318, 328, 331, 335, 338, 452], "ζ = 1/4*": [26, 27, 35, 150, 151, 192, 195, 199, 229, 254, 269, 292, 317, 328, 332, 335, 339, 453], "ζ = 1/2*": [51, 53, 70, 138, 138, 181, 195, 198, 240, 252, 269, 292, 316, 328, 333, 335, 340, 453], "ζ = 3/4*": [76, 78, 101, 120, 121, 159, 198, 200, 248, 250, 268, 293, 315, 327, 334, 336, 341, 453], "ζ = 1": [99, 99, 99, 103, 124, 140, 199, 201, 249, 250, 268, 293, 315, 327, 334, 336, 341, 453]}, "(0, 0, ζ)": {"ζ = 0": [0, 0, 0, 155, 156, 190, 193, 215, 216, 255, 269, 292, 318, 328, 331, 335, 338, 452], "ζ = 1/8*": [52, 58, 85, 154, 165, 200, 201, 220, 220, 258, 276, 291, 304, 317, 328, 332, 360, 453], "ζ = 1/4*": [100, 113, 154, 156, 186, 200, 228, 229, 247, 265, 269, 291, 295, 314, 318, 325, 386, 453], "ζ = 3/8*": [143, 159, 161, 188, 201, 203, 234, 235, 255, 270, 279, 300, 300, 309, 313, 315, 412, 448], "ζ = 1/2": [173, 173, 186, 186, 192, 192, 232, 232, 269, 269, 296, 296, 306, 306, 309, 309, 434, 434]}}, "density_of_states": {"bin_width_cm-1": 25, "percent_of_modes": [0, 0, 0, 1, 2, 5, 9, 12, 11, 7, 7, 13, 12, 10, 1, 1, 1, 5, 1]}, "mean_frequency_cm-1": 257, "mean_frequency_by_element_cm-1": {"Zr": 194, "Si": 289}, "debye_temperature_of_the_mean_frequency_K": 494, "widest_gap_cm-1": 0, "zero_point_energy_meV_per_atom": 47.9, "vibrational_free_energy_meV_per_atom": {"50 K": 48, "100 K": 47, "200 K": 37, "298 K": 17, "600 K": -82, "1000 K": -271}, "vibrational_entropy_J_per_K_mol_atoms": {"50 K": 0.7, "100 K": 4.5, "200 K": 14.6, "298 K": 22.7, "600 K": 38.9, "1000 K": 51.4}, "isochoric_heat_capacity_J_per_K_mol_atoms": {"50 K": 2.3, "100 K": 9.8, "200 K": 18.7, "298 K": 21.8, "600 K": 24.1, "1000 K": 24.6}, "isochoric_specific_heat_at_298_K_J_per_g_K": 0.443, "mean_on_site_force_constant_N_per_m": {"Zr": 222, "Si": 148}, "rms_displacement_along_one_axis_at_298_K_Å": {"Zr": 0.056, "Si": 0.07}, "rms_displacement_along_one_axis_at_0_K_Å": {"Zr": 0.032, "Si": 0.048}, "rms_displacement_by_axis_at_298_K_Å": {"Zr": {"a": 0.054, "b": 0.057, "c": 0.055}, "Si": {"a": 0.069, "b": 0.076, "c": 0.065}}}, "measured": ["Measured: Debye temperature 678 K.", "Measured: heat capacity 64.71 J/(mol K) (298.15 K).", "Measured: heat capacity 64.4 J/(mol K) (298 K)."], "ground_state": {"method": "r²SCAN", "program": "our DFT code", "energy_above_hull_meV_per_atom": 0, "magnetic_order": "none"}, "repeats": [{"of": "harmonic phonons", "report": ["VASP repeated the harmonic phonons with r²SCAN, on our DFT code's structure, at all its wavevectors.", "Stability of the harmonic phonons in r²SCAN: no mode is imaginary at the wavevectors that were calculated, and the interpolation finds none between them, though it can miss a weak instability to a uniform strain.", "At Γ the optical modes are at 155 (×2), 190, 193, 215, 217, 253, 268, 292, 318, 329, 332, 335, 338 and 452 cm⁻¹. The whole spectrum's top is 455 cm⁻¹.", "On the zone's boundary, where a wave doubles the cell, the lowest mode at each point is 98 cm⁻¹ at q = (1, 0, 0) ≡ (0, 1, 0), 128 cm⁻¹ at q = (1/2, 1/2, 0), 160 cm⁻¹ at q = (1, 0, 1/2) ≡ (0, 1, 1/2), 169 cm⁻¹ at q = (1/2, 1/2, 1/2) and 173 cm⁻¹ at q = (0, 0, 1/2). The softest has 64% of its kinetic energy on Zr and 36% on Si, and moves the atoms mostly along c. Si moves furthest. Here q is in the reciprocal axes of the conventional cell. After ≡ comes the shortest equivalent wavevector.", "The spectrum has no gap wider than 6 cm⁻¹.", "The mean frequency is 257 cm⁻¹. By element it is 195 for Zr and 289 for Si. At 298 K the root-mean-square displacement along one axis, averaged over all directions, is 0.055 Å for Zr and 0.070 Å for Si. On a superlattice under 10 Å across they may be off by 5% or more, since it has few of the long waves on which they rest.", "The zero-point energy is 47.8 meV per atom, and the vibrational free energy, with it, is 17 meV per atom at 298 K, −82 at 600 K and −271 at 1000 K. At 298 K the entropy is 22.7 and the heat capacity at constant volume 21.8 J/(K·mol of atoms), which is 87% of 3R. These leave out anharmonicity, thermal expansion and the electrons' part.", "For this check both codes moved the atoms by about 0.025 Å, and not the first run's 0.003, so our test by energy that the electrons kept their state is looser. VASP's energy at rest isn't tested, since the codes' energies can't be compared.", "VASP repeated the forces on our DFT code's structure."], "run_times": {"this_calculation": ["Our DFT code, r²SCAN single point, 26 runs: from 13 s (6 atoms, 1,024 k-points) to 27 s (12 atoms, 512 k-points) on 16 vCPUs (AMD EPYC), summing to 9.2 min.", "phonopy, phonon spectrum and thermal properties from given force constants (6 atoms): 1 s on 4 vCPUs (Intel Xeon)."]}}], "notes_on_the_results": {"notes": ["The zone's boundary is listed only where a wave doubles the cell. The softest mode there has 64% of its kinetic energy on Zr and 36% on Si, and moves the atoms mostly along c. Si moves furthest.", "The spectrum has no gap wider than 6 cm⁻¹."]}, "run_times": {"this_property": ["Our DFT code, r²SCAN single point (6 atoms, 1,024 k-points): 18 s on 4 vCPUs (AMD EPYC).", "Our DFT code, r²SCAN single point, 26 runs: from 13 s to 30 s (both of those: 12 atoms, 512 k-points) on 16 vCPUs (AMD EPYC), summing to 9.5 min.", "phonopy, phonon spectrum and thermal properties from given force constants (6 atoms): 1 s on 4 vCPUs (Intel Xeon).", "phonopy, phonon density of states from given force constants (6 atoms): 1 s on 4 vCPUs (Intel Xeon).", "phonopy, phonon dispersion from given force constants (6 atoms): 1 s on 4 vCPUs (Intel Xeon).", "Together these used 2.6 vCPU-hours."]}}